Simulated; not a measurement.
{"formula": "La6Mg23P", "space_group": "Fm-3m", "property": "pair of antisites", "of": {"defect": "La and Mg on each other's sites", "charge": 0}, "method": {"name": "r²SCAN supercell, relaxed in a fixed cell", "program": "dft", "known_error": "It wasn't checked against measurement; in our tests larger cells changed it by up to 0.52 eV, and may change it by more where the two atoms aren't neighbours or leave their sites."}, "notes": ["Two nearby atoms of unlike elements, from among La and Mg, were exchanged in a supercell of 60 atoms that repeats every 10.3 Å, and all atoms were relaxed in the fixed cell.", "An element's sites are numbered in the order in which the structure lists them."], "values": {"energy_to_exchange_two_nearby_atoms_eV": 1.91}, "structure": {"cell": {"a": 14.628}, "sites": [["La", "24e", 0.2979, 0, 0], ["Mg", "4a", 0, 0, 0], ["Mg", "24d", 0, 0.25, 0.25], ["Mg", "32f", 0.1221, 0.1221, 0.1221], ["Mg", "32f", 0.3272, 0.3272, 0.3272], ["P", "4b", 0.5, 0.5, 0.5]], "relaxed_in": "r²SCAN", "starting_structure": "a measured one from the Crystallography Open Database"}, "ground_state": {"method": "r²SCAN", "program": "dft", "energy_above_hull_meV_per_atom": 0, "magnetic_order": "none"}, "notes_on_the_results": {"notes": ["The cheapest pair is La–Mg3 (3.60 Å), whose exchange takes 1.91 eV.", "The mean distance to the atoms that were nearest to each site goes from 2.96 to 2.64 Å with Mg on La's site (1 P) and from 3.17 to 3.36 Å with La on Mg3's site (7 Mg, which end at 3.27 to 3.42 Å).", "A learned potential (PET-OMat) gave DFT its first guesses, and found no other low minimum by pushing the atoms around this pair, leaving aside any in which it goes back. Also relaxed: La–Mg4 (3.60 Å), 0.25 eV higher; La–Mg2 (3.72 Å), 0.75 eV higher; La–Mg1 (4.36 Å), 0.75 eV higher. That comparison is only on the relaxation's coarser k-points."]}, "run_times": {"this_property": ["The learned potential PET-OMat, relaxations of a supercell with an antisite pair (60 atoms, 4 defect positions): 28 s on 16 vCPUs (Intel Xeon).", "r²SCAN relaxation in a fixed cell, 5 runs (60 atoms, 18 k-points): from 1.8 min (5 steps) to 4.3 min (7 steps) on 16 vCPUs (Intel Xeon), summing to 12 min.", "r²SCAN single point, 2 runs: 36 s (30 atoms, 192 k-points) and 5.3 min (60 atoms, 96 k-points) on 16 vCPUs (Intel Xeon).", "r²SCAN single point (30 atoms, 36 k-points): 48 s on 4 vCPUs (Intel Xeon).", "Together these used 5.0 vCPU-hours.", "Its runs, timed or not, include those on the perfect crystal."]}}